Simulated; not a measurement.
{"formula": "Ba2Pt4In3Ge", "space_group": "P-4m2", "property": "orbital make-up of the electronic states", "method": {"name": "r²SCAN, with Löwdin's projections of the states", "program": "our DFT code", "known_error": "In our tests on 61 crystals, our DFT code and VASP agreed within 0.05 eV on a centre and 1 point on a share nine times in ten, but another choice of orbitals often changes a share by 10 to 60% of itself, and typically moves a centre by 0.1 eV, or by 0.3 for an early metal's d and 0.7 for a metal's p."}, "notes": ["Our DFT code projects the states on free atoms' orbitals, made orthogonal by Löwdin's method, and our own script averages over energy, so counts and shares are approximate.", "A shell's centre is the mean energy of the middle 80% of its filled states, over all its element's atoms, and its marks are the means around their 10% and 90% points. Its count includes its share of the bonds, so a formally empty shell has one too.", "Energies are from the Fermi level, and states are counted down to −12 eV, or −17 for Ba 5p, In 5s, In 5p, Ge 4s and Ge 4p. A shell may have gaps between its marks, so its centre is a mean and needn't be a level. Weight in a distant band can pull a mark far out, and the centre too.", "Densities of states are of both spins, and are converged to about 5%, except beside narrow peaks and in dips. Those at the Fermi level are averaged over about 0.1 eV, so beside a steep edge they take in its tail.", "The rest of the states lies in shells that aren't named, such as most elements' outer s, or in no orbital, as between the atoms. Most metals' empty p shells aren't projected on, so their neighbours' counts and shares take in part of that weight.", "The empty d shell of Ba is projected on for the shares, and not for the counts.", "The d shell of Ba is wide enough to take in part of the neighbours' states, so its weight at the Fermi level can be too high.", "These states are calculated without spin–orbit coupling, which would split Ba 5p, In 5p and Pt 5d."], "structure": {"cell": {"a": 4.785, "c": 10.347}, "sites": [["Ba", "2g", 0, 0.5, 0.2443], ["Pt", "1a", 0, 0, 0], ["Pt", "1b", 0.5, 0.5, 0], ["Pt", "2g", 0, 0.5, 0.6122], ["In", "1c", 0.5, 0.5, 0.5], ["In", "2g", 0, 0.5, 0.8756], ["Ge", "1d", 0, 0, 0.5]], "relaxed_in": "r²SCAN", "starting_structure": "a calculated one from the Alexandria database"}, "values": {"filled_shells": {"Ba 5p": {"electrons_per_atom": 5.9, "centre_eV": -13.44, "lower_mark_eV": -13.6, "upper_mark_eV": -12.6}, "Pt 5d": {"electrons_per_atom": 9.2, "centre_eV": -3.01, "lower_mark_eV": -4.3, "upper_mark_eV": -1.8}, "In 5s": {"electrons_per_atom": 1.4, "centre_eV": -5.71, "lower_mark_eV": -7.6, "upper_mark_eV": -1.1}, "In 5p": {"electrons_per_atom": 2.1, "centre_eV": -3.06, "lower_mark_eV": -7.5, "upper_mark_eV": -0.4}, "Ge 4s": {"electrons_per_atom": 1.6, "centre_eV": -8.31, "lower_mark_eV": -9.6, "upper_mark_eV": -2.6}, "Ge 4p": {"electrons_per_atom": 2.9, "centre_eV": -2.88, "lower_mark_eV": -6.0, "upper_mark_eV": -0.3}}, "states_at_the_fermi_level_per_eV_per_atom": 0.48, "mean_states_per_eV_per_atom_in_ranges_from_the_fermi_level": {"−1.5 to 0 eV": 0.44, "−0.3 to 0 eV": 0.52, "0 to 0.3 eV": 0.42, "0 to 1.5 eV": 0.47}, "shares_at_the_fermi_level_percent": {"In 5p": 29, "Pt 5d": 22, "Ba 5d": 19, "Ge 4p": 14, "In 5s": 6, "Ge 4s": 1, "the rest": 10}, "states_at_the_fermi_level_per_eV_per_atom_of_its_element": {"Ba 5d": 0.46, "Pt 5d": 0.26, "In 5s": 0.094, "In 5p": 0.47, "Ge 4s": 0.029, "Ge 4p": 0.68}}, "ground_state": {"method": "r²SCAN", "program": "our DFT code", "energy_above_hull_meV_per_atom": 61, "magnetic_order": "none"}, "notes_on_the_results": {"notes": ["Within 1.5 eV of the Fermi level the density of states, per eV and atom and averaged over about 0.1 eV, is highest (0.56) at −0.70 eV. Within 1.5 eV of the Fermi level it is lowest (0.28) at −0.95 eV."]}, "run_times": {"this_property": ["Our DFT code, r²SCAN single point with density of states, 2 runs (10 atoms, 256 k-points, 1,372-point k-mesh for the density of states): 70 to 73 s each on 16 vCPUs (Intel Xeon).", "Of these, the runs added for the analysis of the shells (methods run: r²SCAN) used 19 vCPU-minutes.", "Of these, the runs added for the analysis of the Fermi level (methods run: r²SCAN) used 19 vCPU-minutes.", "A calculation may also rest on runs that weren't added for it."]}}